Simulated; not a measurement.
{"property": "formation energy and charge levels of a defect in a 2D semiconductor or insulator", "host": "monolayer WS₂ (2H) under 2% biaxial compression", "formula": "WS2", "defect": "an interstitial of W inside the layer", "symbol": "W_i", "series": ["Interstitials in monolayer WS₂ under 2% biaxial compression, with what is put in changing", "W_i in monolayer WS₂, with the biaxial strain changing"], "method": "Plane-wave PAW DFT in our DFT code, on a free-standing monolayer that repeats only in its plane, with no symmetry and no vibrations. r²SCAN+rVV10 made 87 rough relaxations in a cell of 48 sites at one k-point, from different sites, remade bonds, random moves and net spins, and from the lowest neutral shapes among 120 relaxations in the learned potential PET-MAD and in another. r²SCAN+rVV10 relaxed the lowest few at each charge in the main cell of 108 sites at Γ, and HSE06, which has no dispersion here, relaxed the lowest few of those, and each charge's shape at the next. r²SCAN+rVV10 also tried HSE06's lowest. rev-vdW-DF2 relaxed only r²SCAN+rVV10's lowest, or failing that HSE06's. Each of these three functionals has its own lattice, which is strained and held. Forces were brought under 0.025 eV/Å. The charges from −2 to +2 were tried. The screened hybrid is a single point on HSE06's structure. It is r²SCAN with a share of exact exchange that follows the sheet's calculated screening, from 7% at short range to 100% at long range. Spin–orbit coupling is only in the values that name it, which are single points with any moment along the normal. Each listed charge's lowest state in the main cell was tested by our DFT code's search for lower electronic states. A charged cell is corrected to a lone defect by our own form of the dielectric-slab correction (after Komsa and others, Phys. Rev. X 4, 031044), with r²SCAN+rVV10's static polarisabilities and the far atoms' potentials.", "lab_check_and_known_error": "This kind missed its lab check for levels, sites and ionisation energies, and passed it for the type of doping. The levels were measured by tunnelling in Mo and W dichalcogenides on substrates, while these sheets are free, and are themselves uncertain by 0.1 to 0.35 eV. With spin–orbit shifts added, HSE06's one-electron levels missed 21 measured depths by 0.30 eV on average (14% of the gap, against a mark of 10%), mostly by being shallower, and ordered 87% of clearly different pairs rightly. Its charge transition levels missed 12 by 0.29 eV (15%), the screened hybrid's by 0.27 (14%), and both ordered only 55% rightly. HSE06 had the measured type of doping in 24 of 26 cases, and the site, shape or spin in 10 of 14, some of them measured on thicker crystals, and two hosts' ionisation energies missed by 3% on average. Before doubtful measurements were set aside those were 25 of 29, 10 of 15 and, for three hosts, 6%. No formation energy was checked against a measurement. In r²SCAN+rVV10, and mostly in Mo and W dichalcogenides, a cell about twice as large moved formation energies and levels by 0.02 eV on average (under 1% of the mean energy or gap), though a shallow carrier's can move by 0.2. In that functional VASP repeated 49 formation energies to 0.02 eV on average (0.7% of their mean size), and 99 levels to under 0.01 eV (0.3% of the gap). In 59 cases from across this kind, a search with three times the starts found an HSE06 state that was over 0.1 eV lower (4% of a typical gap) at 10 of 195 charges, by up to 0.85 eV, though at none in a Mo or W dichalcogenide.", "definitions": "A defect counts as named while its guests stay near their sites and no other atom leaves its own by most of a bond. Other defects of the same atoms, such as swaps, weren't searched in full. Charge transition levels are thermodynamic, between the lowest shapes and spins found at each charge, and include the weakly screened energy of charging a sheet in vacuum. Of the band gaps, only the screened hybrid's and G₀W₀'s have that energy too, so a level just beyond another method's edge (a negative depth) can be inside a free sheet's gap. The screened hybrid's depths can be a few tenths of an eV too large, as its gap is mostly wider than G₀W₀'s and lacks spin–orbit coupling. A substrate or a dielectric would narrow the gap, and make donors and acceptors shallower. A carrier spreads over the cell if its mean weight on the outer half of the atoms is over 60% of that on all. A charge that is only such a carrier isn't counted, and a method that doesn't hold a charge has no value for its levels. A defect that is positive at mid-gap acts as a donor, and one that is negative as an acceptor, while a neutral one may still be a deep trap. There two charges are given where a level lies within 0.1 eV, and a neutral defect's spread carrier counts as given up. The screening length is 2π times the in-plane polarisability. One-electron levels are Kohn–Sham eigenvalues above that method's valence band, aligned by the far atoms with no charge correction. They're among the ten bands on either side of the last filled one, less those that spread over the cell. Without spin or spin–orbit coupling each holds two electrons. HSE06's solid reservoirs have r²SCAN+rVV10's cells, which are scaled to its own minimum unless they hold layers, chains or molecules. In a limit that is rich in one of the host's elements, the monolayer sets the other's, and no further compound is considered. A method in which the monolayer is unstable against its elements has no such limits. Heights count from the bent sheet, and nearest atoms are in Å from the defect's middle, with z along the normal. Moments are Hirshfeld's. A small v is a vacancy.", "notes": ["In HSE06 and r²SCAN+rVV10 neutral W_i is metastable, since the same atoms are lower as another defect, which is described at the end. No barrier between them was calculated, and no other neutral value is of that form.", "In HSE06 the level to the charge +2 lies well inside the valence band, and isn't listed.", "In HSE06 the level to the charge -2 lies well inside the conduction band, and isn't listed."], "host_values": {"lattice_constants_Å": {"HSE06": [3.096], "r²SCAN+rVV10": [3.107], "rev-vdW-DF2": [3.11]}, "bonds_in_HSE06_Å": {"W–S": [2.39]}, "band_gap_eV": {"HSE06": 2.55, "screened hybrid": 3.12, "r²SCAN+rVV10": 2.11, "rev-vdW-DF2": 1.87, "r²SCAN+rVV10 with spin–orbit coupling": 1.76}, "valence_band_from_the_vacuum_eV": {"HSE06": -6.03, "screened hybrid": -6.36, "r²SCAN+rVV10": -5.87, "rev-vdW-DF2": -5.84, "r²SCAN+rVV10 with spin–orbit coupling": -5.65}, "static_screening_length_in_r²SCAN+rVV10_Å": 36.9, "formation_energy_eV_per_formula_unit": {"HSE06": -2.7, "r²SCAN+rVV10": -2.5, "rev-vdW-DF2": -2.45}}, "formation_energy_when_neutral_eV": {"caution": "Some of these results are doubtful; see the notes after them.", "from bcc W": {"HSE06": 6.53, "r²SCAN+rVV10": 6.42, "rev-vdW-DF2": 6.09}, "W-rich": {"HSE06": 6.53, "r²SCAN+rVV10": 6.42, "rev-vdW-DF2": 6.09}, "S-rich": {"HSE06": 9.23, "r²SCAN+rVV10": 8.92, "rev-vdW-DF2": 8.54}, "notes_on_the_results": {"caution": ["At the charge 0 the same atoms were 2.3 eV lower as another defect, in HSE06, which isn't counted."]}}, "energy_released_as_the_free_neutral_atom_joins_the_sheet_eV": {"HSE06": 1.13, "r²SCAN+rVV10": 1.94, "rev-vdW-DF2": 2.64}, "charge_with_the_Fermi_level_at_mid_gap": {"HSE06": "0", "screened hybrid": "0", "r²SCAN+rVV10": "0", "rev-vdW-DF2": "0"}, "charges_stable_within_the_gap": {"HSE06": [1, 0], "screened hybrid": [1, 0, -1]}, "charge_transition_levels": [{"transition": "(+1/0)", "caution": "Some of these results are doubtful; see the notes after them.", "from_the_vacuum_eV": {"HSE06": -5.78, "screened hybrid": -5.78, "r²SCAN+rVV10": -5.75, "rev-vdW-DF2": -5.8, "r²SCAN+rVV10 with spin–orbit coupling": -5.68}, "above_the_valence_band_eV": {"HSE06": 0.25, "screened hybrid": 0.58, "r²SCAN+rVV10": 0.11, "rev-vdW-DF2": 0.04, "r²SCAN+rVV10 with spin–orbit coupling": -0.02}, "below_the_conduction_band_eV": {"HSE06": 2.3, "screened hybrid": 2.54, "r²SCAN+rVV10": 1.99, "rev-vdW-DF2": 1.83, "r²SCAN+rVV10 with spin–orbit coupling": 1.79}, "notes_on_the_results": {"caution": ["At the charge 0 the same atoms were 2.3 eV lower as another defect, in HSE06, which isn't counted."]}}, {"transition": "(0/-1)", "caution": "Some of these results are doubtful; see the notes after them.", "from_the_vacuum_eV": {"HSE06": -3.48, "screened hybrid": -3.52, "r²SCAN+rVV10": -3.56, "rev-vdW-DF2": -3.72, "r²SCAN+rVV10 with spin–orbit coupling": -3.58}, "above_the_valence_band_eV": {"HSE06": 2.56, "screened hybrid": 2.84, "r²SCAN+rVV10": 2.31, "rev-vdW-DF2": 2.13, "r²SCAN+rVV10 with spin–orbit coupling": 2.08}, "below_the_conduction_band_eV": {"HSE06": -0.01, "screened hybrid": 0.28, "r²SCAN+rVV10": -0.2, "rev-vdW-DF2": -0.25, "r²SCAN+rVV10 with spin–orbit coupling": -0.32}, "notes_on_the_results": {"caution": ["At the charge 0 the same atoms were 2.3 eV lower as another defect, in HSE06, which isn't counted. At the charge -1 the same atoms were 5.9 eV lower as another defect, in r²SCAN+rVV10's rough search, which isn't counted."]}}], "agreement_of_the_methods": "HSE06, r²SCAN+rVV10 and rev-vdW-DF2 agree on the sign of the formation energy from the elements, and span 0.44 eV, or 7% of the largest. HSE06, screened hybrid, r²SCAN+rVV10 and rev-vdW-DF2 agree on its charge at mid-gap. From the vacuum, the 4 functionals' (+1/0) levels span 0.05 eV, or 2% of HSE06's gap. From the vacuum, the 4 functionals' (0/-1) levels span 0.24 eV, or 9% of HSE06's gap.", "states": [{"charge": 1, "method": "HSE06", "net_spin_μB": 1, "structure": "One W lies 1.15 Å along the normal from a site of W, with 3 S at 2.25 Å and 7 W at 2.30, 3.29 (×2) and 3.33 (×4) Å. From it, that site's other neighbours are 3 S at 3.69 (×2) and 3.70 Å. One W lies 1.15 Å along the normal from a site of W, with 3 S at 2.25 Å and 7 W at 2.30, 3.29 (×2) and 3.33 (×4) Å.", "largest_moments_μB": ["W 0.17", "W 0.17", "W 0.10", "W 0.09", "W 0.07", "W 0.06"], "Bader_charges_e": ["W +1.11", "W +1.11"], "one_electron_levels_in_the_gap_eV": {"HSE06": ["0.27 (×2): up, filled, 69% on W, 31% on S", "1.95: up, empty, 70% on W, 30% on S", "2.06: up, empty, 70% on W, 30% on S", "0.30: down, filled, 69% on W, 31% on S", "0.80: down, empty, 68% on W, 32% on S", "2.13: down, empty, 70% on W, 30% on S", "2.30: down, empty, 69% on W, 31% on S"], "r²SCAN+rVV10 with spin–orbit coupling": ["0.10: filled", "0.24: filled", "0.36: empty", "1.38: empty", "1.49 (×2): empty", "1.61: empty"]}, "charge_correction_eV": 0.83, "nearest_atoms": ["W 0.00 0.00 1.15", "W 0.00 0.00 -1.15", "S 1.83 -1.11 -1.87", "S -0.04 2.13 1.87", "S -0.04 2.14 -1.87", "S 1.83 -1.11 1.86", "S -1.86 -1.07 -1.84", "S -1.86 -1.08 1.84", "W -3.12 -0.03 0.00", "W -1.58 -2.69 0.00", "W 3.08 -0.09 0.00", "W 1.46 2.71 0.00", "W 1.54 -2.71 0.00", "W -1.57 2.69 0.00", "S 3.04 1.76 1.54", "S 3.04 1.76 -1.54", "S -3.14 1.78 1.56", "S -3.14 1.78 -1.56", "S -0.03 -3.61 -1.56", "S -0.03 -3.61 1.56"]}, {"charge": 0, "method": "HSE06", "net_spin_μB": 0, "structure": "One W lies 1.12 Å along the normal from a site of W, with 3 S at 2.26 Å and 7 W at 2.26 and 3.31 (×6) Å. From it, that site's other neighbours are 3 S at 3.66 Å. One W lies 1.14 Å along the normal from a site of W, with 3 S at 2.26 Å and 7 W at 2.26 and 3.31 (×6) Å.", "Bader_charges_e": ["W +1.07", "W +1.07"], "one_electron_levels_in_the_gap_eV": {"HSE06": ["0.17: filled, 57% on W, 43% on S", "0.47 (×2): filled, 69% on W, 31% on S", "2.43 (×2): empty, 69% on W, 31% on S"], "r²SCAN+rVV10 with spin–orbit coupling": ["0.01 (×2): filled", "0.17 (×2): filled", "0.38 (×2): filled", "1.68 (×2): empty"]}, "nearest_atoms": ["W 0.00 0.00 1.12", "W 0.00 0.00 -1.14", "S 0.00 2.15 1.84", "S 0.00 2.15 -1.85", "S 1.86 -1.07 1.84", "S 1.86 -1.08 -1.85", "S -1.86 -1.07 -1.85", "S -1.86 -1.07 1.84", "W 3.11 -0.04 -0.01", "W -3.11 -0.04 0.00", "W -1.52 2.71 0.00", "W 1.59 -2.68 -0.01", "W 1.52 2.72 -0.01", "W -1.59 -2.68 -0.01", "S 3.09 1.78 1.55", "S 3.09 1.79 -1.56", "S -3.09 1.78 1.55", "S 0.00 -3.58 -1.56", "S -3.10 1.79 -1.56", "S 0.00 -3.57 1.55"]}, {"charge": -1, "method": "HSE06", "net_spin_μB": 1, "structure": "One W lies 1.14 Å along the normal and 0.05 Å sideways from a site of W, with 3 S at 2.26 Å and 7 W at 2.30, 3.29, 3.31 (×2), 3.34 and 3.38 (×2) Å. From it, that site's other neighbours are 3 S at 3.65 and 3.69 (×2) Å. One W lies 1.16 Å along the normal from a site of W, with 3 S at 2.26 Å and 7 W at 2.30, 3.29, 3.31 (×2), 3.34 and 3.38 (×2) Å.", "largest_moments_μB": ["W 0.35", "W 0.34"], "Bader_charges_e": ["W +1.00", "W +1.00"], "one_electron_levels_in_the_gap_eV": {"HSE06": ["0.47: up, filled, 58% on W, 42% on S", "0.61: up, filled, 67% on W, 33% on S", "0.78: up, filled, 69% on W, 31% on S", "1.90: up, filled, 70% on W, 30% on S", "0.47: down, filled, 58% on W, 42% on S", "0.85: down, filled, 69% on W, 31% on S", "0.93: down, filled, 69% on W, 31% on S"], "r²SCAN+rVV10 with spin–orbit coupling": ["0.18 (×2): filled", "0.37: filled", "0.49: filled", "0.54: filled", "0.63: filled", "1.59: filled"]}, "charge_correction_eV": 0.81, "nearest_atoms": ["W 0.00 0.00 1.14", "W 0.00 0.00 -1.16", "S 1.84 -1.10 1.85", "S 1.84 -1.10 -1.86", "S -0.05 2.15 1.83", "S -0.05 2.15 -1.84", "S -1.89 -1.07 -1.80", "S -1.88 -1.07 1.79", "W 1.55 -2.69 0.00", "W -1.57 2.71 0.00", "W 3.08 -0.06 0.00", "W 1.48 2.73 0.00", "W -3.18 -0.04 0.00", "W -1.64 -2.71 0.00", "S 3.04 1.77 1.55", "S 3.04 1.77 -1.56", "S -0.04 -3.58 -1.56", "S -0.04 -3.58 1.55", "S -3.14 1.78 -1.56", "S -3.14 1.78 1.55"], "next_states_found": [{"higher_by_eV": {"HSE06": 3.28}, "net_spin_μB": 1, "structure": "One W lies 0.05 Å from the sheet's middle plane, in a hollow, with 4 W at 2.31 (×2), 2.55 and 2.91 Å and 6 S at 2.33 (×2), 2.44 (×2), 2.79 and 2.88 Å. Of the host's atoms, these have drawn together: W–W from 3.10 to 2.69 Å and W–W from 3.10 to 2.71 Å. Of the host's atoms, these have drawn apart: S–W from 2.39 to 3.61 Å and S–W from 2.39 to 3.64 Å. The sheet bends by 0.4 Å across the cell."}]}], "the_same_neutral_atoms_as_another_defect": {"lower_by_eV": {"HSE06": 2.32, "r²SCAN+rVV10": 2.26}, "method": "HSE06", "net_spin_μB": 0, "structure": "One S lies 2.19 Å outwards and 0.39 Å sideways from a site of S, with 1 W at 2.14 Å. From it, that site's other neighbours are 3 W at 3.91 and 4.40 (×2) Å. One W lies 0.35 Å outwards and 0.70 Å sideways from a site of S, with 5 S at 2.14, 2.45 (×2) and 3.20 (×2) Å and 4 W at 2.61 (×2), 3.00 and 3.44 Å."}, "run_times": ["r²SCAN+rVV10 single point in our DFT code (48 atoms): 15 s on 4 vCPUs (AMD EPYC).", "r²SCAN+rVV10 rough relaxations of the search, up to eight in turn, in our DFT code, 19 runs (49 atoms): 37 to 2,168 s each on 4 vCPUs (AMD EPYC, Intel Xeon).", "relaxations with a learned potential, and not DFT (49 atoms): 12 s on one shared H100.", "relaxations with the learned potential PET-MAD, and not DFT (49 atoms): 160 s on 16 vCPUs (AMD EPYC).", "r²SCAN+rVV10 single point in our DFT code, 7 runs (108 to 109 atoms): 28 to 492 s each on 16 vCPUs (AMD EPYC, Intel Xeon).", "r²SCAN+rVV10 relaxation in our DFT code, 10 runs (109 atoms): 51 to 251 s each on 16 vCPUs (AMD EPYC, AMD EPYC 9755, Intel Xeon).", "HSE06 single point in our DFT code (108 atoms): 9 s on one H200.", "HSE06 relaxation in our DFT code, 11 runs (109 atoms): 12 to 35 s each on one H100.", "r²SCAN+rVV10 search for a lower electronic state in our DFT code, 7 runs (109 atoms): 151 to 1,881 s each on 16 vCPUs (AMD EPYC, Intel Xeon).", "HSE06 search for a lower electronic state in our DFT code, 7 runs (109 atoms): 27 to 82 s each on one H100.", "screened hybrid single point in our DFT code (108 atoms): 482 s on 16 vCPUs (AMD EPYC).", "screened hybrid single point with a search for a lower electronic state in our DFT code, 5 runs (109 atoms): 31 to 116 s each on one H100.", "rev-vdW-DF2 single point in our DFT code (108 atoms): 51 s on 16 vCPUs (AMD EPYC 9755).", "rev-vdW-DF2 relaxation with a search for a lower electronic state in our DFT code, 5 runs (109 atoms): 101 to 732 s each on 16 vCPUs (AMD EPYC, Intel Xeon).", "r²SCAN+rVV10 spin–orbit single point in our DFT code (108 atoms): 10 s on one H100.", "r²SCAN+rVV10 spin–orbit single point with a search for a lower electronic state in our DFT code, 5 runs (109 atoms): 19 to 42 s each on one H100."]}